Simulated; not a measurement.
{"formula": "Rb2BiNpTe4", "space_group": "P2/m", "property": "orbital make-up of the electronic states", "method": {"name": "r²SCAN+rVV10, with Löwdin's projections of the states", "program": "our DFT code", "known_error": "In our tests on 61 crystals, our DFT code and VASP agreed within 0.05 eV on a centre and 1 point on a share nine times in ten, but another choice of orbitals often changes a share by 10 to 60% of itself, and typically moves a centre by 0.1 eV, or by 0.3 for an early metal's d and 0.7 for a metal's p."}, "notes": ["Our DFT code projects the states on free atoms' orbitals, made orthogonal by Löwdin's method, and our own script averages over energy, so counts and shares are approximate.", "A shell's centre is the mean energy of the middle 80% of its filled states, over all its element's atoms, and its marks are the means around their 10% and 90% points. Its count includes its share of the bonds, so a formally empty shell has one too.", "In reality the 5f states of Np are much changed by spin–orbit coupling and by correlation, which are left out, so their figures are only a rough guide.", "The shares of the highest filled and the lowest empty state are means over any states that are degenerate with them. Those within 0.3 eV can differ, since a flatter band nearby can outweigh that state.", "The rest of the states lies in shells that aren't named, such as most elements' outer s, or in no orbital, as between the atoms. Most metals' empty p shells aren't projected on, so their neighbours' counts and shares take in part of that weight.", "The d shell of Np is wide enough to take in part of the neighbours' states, so its weight in the filled states can be too high.", "These states are calculated without spin–orbit coupling, which would split Bi 6p, Rb 4p and Te 5p, and could mix or swap the make-up of the band edges.", "The remaining notes are on the crystal's structure and ground state.", "A partly filled 5f shell has several states in r²SCAN, and a calculation can end in one that is up to 0.1 eV per atom above the lowest, with another gap and another ranking of the magnetic orders.", "The ground state's moments on neptunium are the spins alone, without the orbital moments that spin–orbit coupling brings. The real moments on neptunium, and their order, may be quite different, or they may vanish.", "The ground state's two gaps alone don't show whether spin–orbit coupling has inverted the bands.", "With moments on an open 5f shell, the gap in r²SCAN+rVV10 was typically one to two thirds of HSE06's in our tests, both without spin–orbit coupling, which may narrow them.", "With spin–orbit coupling a gap in r²SCAN+rVV10 is usually too narrow, unless the bands are inverted, so it needn't be nearer the real one than the gap without.", "r²SCAN+rVV10 can choose the wrong magnetic order, or give one to a crystal that really has none."], "structure": {"cell": {"a": 7.955, "b": 4.586, "c": 8.864, "beta": 107.33}, "sites": [["Rb", "1a", 0, 0, 0], ["Rb", "1e", 0.5, 0.5, 0], ["Bi", "1f", 0, 0.5, 0.5], ["Np", "1g", 0.5, 0, 0.5], ["Te", "2m", 0.2346, 0, 0.7056], ["Te", "2n", 0.2639, 0.5, 0.2929]], "relaxed_in": "r²SCAN+rVV10", "starting_structure": "a calculated one from the Alexandria database"}, "values": {"filled_shells": {"Rb 4p": {"electrons_per_atom": 6.0, "centre_eV": -11.65, "lower_mark_eV": -11.9, "upper_mark_eV": -11.2}, "Bi 6s": {"electrons_per_atom": 2.0, "centre_eV": -10.99, "lower_mark_eV": -12.6, "upper_mark_eV": -4.9}, "Bi 6p": {"electrons_per_atom": 2.5, "centre_eV": null, "lower_mark_eV": null, "upper_mark_eV": -2.5}, "Np 6d": {"electrons_per_atom": 1.9, "centre_eV": null, "lower_mark_eV": null, "upper_mark_eV": -1.5}, "Np 5f": {"electrons_per_atom": 4.2, "centre_eV": -0.55, "lower_mark_eV": -1.5, "upper_mark_eV": -0.2}, "Te 5s": {"electrons_per_atom": 1.8, "centre_eV": -10.54, "lower_mark_eV": -11.8, "upper_mark_eV": -9.2}, "Te 5p": {"electrons_per_atom": 4.7, "centre_eV": -2.06, "lower_mark_eV": -3.6, "upper_mark_eV": -1.2}}, "shares_within_0.3_eV_of_the_valence_band_top_percent": {"Np 5f": 72, "Te 5p": 24, "Np 6d": 1, "the rest": 2}, "shares_within_0.3_eV_of_the_conduction_band_bottom_percent": {"Bi 6p": 46, "Te 5p": 19, "Np 5f": 12, "Te 5s": 7, "Np 6d": 4, "the rest": 12}, "shares_of_the_highest_filled_state_percent": {"Np 5f": 67, "Te 5p": 32, "the rest": 1}, "shares_of_the_lowest_empty_state_percent": {"Bi 6p": 51, "Te 5p": 16, "Np 5f": 10, "Te 5s": 9, "the rest": 14}}, "ground_state": {"method": "r²SCAN+rVV10", "program": "our DFT code", "energy_above_hull_meV_per_atom": 6, "magnetic_order": "antiferromagnetic"}, "notes_on_the_results": {"notes": ["Part of Bi 6p lies far down, among the s bands, which pull its lower mark down to −8.7 eV, and can pull its centre too, which comes out at −3.79 eV, so neither is given as a value.", "Part of Np 6d lies far down, among the s bands, which pull its lower mark down to −10.6 eV, and can pull its centre too, which comes out at −3.23 eV, so neither is given as a value.", "Energies are from the valence-band top, and states are counted down to −12 eV, or −17 for Rb 4p, Bi 6s, Bi 6p, Np 6d, Te 5s and Te 5p. A shell may have gaps between its marks, so its centre is a mean and needn't be a level. Weight in a distant band can pull a mark far out, and the centre too.", "The highest energy at which Rb 4p holds most of the states is −11.41 eV, and the next band begins 0.45 eV above that."]}, "run_times": {"this_property": ["Our DFT code, r²SCAN+rVV10 single point with density of states (16 atoms, 54 k-points, 360-point k-mesh for the density of states, spin-polarised): 2.5 min on 16 vCPUs (Intel Xeon)."]}}